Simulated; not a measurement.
{"formula": "CsSeO2Cl", "space_group": "P2_1/m", "property": "orbital make-up of the electronic states", "method": {"name": "r²SCAN, with Löwdin's projections of the states", "program": "our DFT code", "known_error": "In our tests on 61 crystals, our DFT code and VASP agreed within 0.05 eV on a centre and 1 point on a share nine times in ten, but another choice of orbitals often changes a share by 10 to 60% of itself, and typically moves a centre by 0.1 eV, or by 0.3 for an early metal's d and 0.7 for a metal's p."}, "notes": ["Our DFT code projects the states on free atoms' orbitals, made orthogonal by Löwdin's method, and our own script averages over energy, so counts and shares are approximate.", "A shell's centre is the mean energy of the middle 80% of its filled states, over all its element's atoms, and its marks are the means around their 10% and 90% points. Its count includes its share of the bonds, so a formally empty shell has one too.", "What a shell has below the lowest energy that is counted, as in the 2s bands of N, O and F, is left out, so its count can be short.", "Energies are from the valence-band top, and states are counted down to −12 eV, or −17 for Cs 5p. A shell may have gaps between its marks, so its centre is a mean and needn't be a level. Weight in a distant band can pull a mark far out, and the centre too.", "The shares of the highest filled and the lowest empty state are means over any states that are degenerate with them. Those within 0.3 eV can differ, since a flatter band nearby can outweigh that state.", "The rest of the states lies in shells that aren't named, such as most elements' outer s, or in no orbital, as between the atoms. Most metals' empty p shells aren't projected on, so their neighbours' counts and shares take in part of that weight.", "The empty d shell of Cs isn't projected on, so the other atoms' shares take in part of that weight.", "These states are calculated without spin–orbit coupling, which would split Cs 5p and Se 4p.", "The remaining notes are on the crystal's structure and ground state.", "The gap in r²SCAN is typically 20 to 30% too narrow, by our tests."], "structure": {"cell": {"a": 5.33, "b": 6.258, "c": 8.152, "beta": 99.07}, "sites": [["Cs", "2e", 0.2083, 0.25, 0.3184], ["Se", "2e", 0.3157, 0.25, 0.8066], ["Cl", "2e", 0.7917, 0.25, 0.9028], ["O", "4f", 0.2889, 0.0393, 0.6862]], "relaxed_in": "r²SCAN", "starting_structure": "a calculated one from the Open Quantum Materials Database"}, "values": {"filled_shells": {"Cs 5p": {"electrons_per_atom": 6.0, "centre_eV": -6.11, "lower_mark_eV": -6.2, "upper_mark_eV": -5.5}, "Se 4p": {"electrons_per_atom": 2.3, "centre_eV": -4.43, "lower_mark_eV": -6.2, "upper_mark_eV": -2.5}, "Cl 3p": {"electrons_per_atom": 5.5, "centre_eV": -1.46, "lower_mark_eV": -3.5, "upper_mark_eV": -0.7}, "O 2p": {"electrons_per_atom": 4.8, "centre_eV": -2.23, "lower_mark_eV": -5.2, "upper_mark_eV": -0.7}}, "shares_within_0.3_eV_of_the_valence_band_top_percent": {"O 2p": 42, "Cl 3p": 34, "Se 4p": 10, "the rest": 14}, "shares_within_0.3_eV_of_the_conduction_band_bottom_percent": {"Se 4p": 49, "O 2p": 33, "Cl 3p": 9, "the rest": 8}, "shares_of_the_highest_filled_state_percent": {"Cl 3p": 39, "O 2p": 37, "Se 4p": 10, "the rest": 14}, "shares_of_the_lowest_empty_state_percent": {"Se 4p": 51, "O 2p": 34, "Cl 3p": 7, "the rest": 8}}, "ground_state": {"method": "r²SCAN", "program": "our DFT code", "energy_above_hull_meV_per_atom": 0, "magnetic_order": "none"}, "notes_on_the_results": {"notes": ["The highest energy at which Cs 5p holds most of the states is −5.98 eV, and the next band begins 0.85 eV above that."]}, "run_times": {"this_property": ["Our DFT code, r²SCAN single point with density of states (10 atoms, 60 k-points, 693-point k-mesh for the density of states): 22 s on 16 vCPUs (Intel Xeon)."]}}